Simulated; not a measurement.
{"material": "amorphous In₁₉Si₁₇Se₆₄", "nominal_atomic_percent": {"In": 19.0, "Se": 64.0, "Si": 17.0}, "how_its_cells_were_made": "A learned potential (a NEP) cooled 6 melts of about 100 atoms (starting temperature 1200 K) at 0.7 K/ps, under 0.3 GPa, and another, PET-MAD, annealed them. VASP, in r²SCAN+rVV10 without spin, then relaxed each glass's atoms and volume at 0 K. The melts were cooled under a load, which was chosen to bring six trial glasses near their measured densities. So fast a quench leaves more disorder than a real glass has, and the composition may really crystallise or unmix.", "cell": "Number 5 of 6. One cell's values scatter about the glass's.", "atoms_in_the_cell": {"In": 18, "Se": 63, "Si": 17}, "structure": {"method": "A learned potential's quench, last relaxed in r²SCAN+rVV10 by our DFT code.", "cubic_cell_side_angstrom": 14.301, "positions_angstrom": {"In": [[2.2, 13.91, 13.85], [4.78, 7.5, 2.47], [2.56, 4.14, 4.29], [0.94, 12.4, 2.99], [9.92, 1.02, 4.31], [9.02, 9.2, 9.51], [13.26, 9.63, 3.77], [4.32, 13.86, 2.89], [6.23, 2.13, 13.61], [8.07, 8.61, 2.88], [0.3, 12.51, 9.73], [5.76, 5.59, 12.81], [4.4, 4.15, 7.22], [2.65, 7.09, 6.27], [9.99, 2.05, 8.51], [8.02, 4.82, 2.13], [10.91, 12.56, 2.33], [5.05, 8.17, 9.47]], "Se": [[3.81, 13.35, 5.35], [7.09, 0.19, 10.58], [7.53, 8.9, 13.38], [12.24, 5.37, 13.24], [10.19, 8.72, 4.41], [0.52, 0.33, 4.09], [9.49, 10.42, 7.34], [9.42, 3.71, 0.26], [11.63, 9.39, 13.2], [11.22, 2.48, 6.14], [1.46, 11.92, 12.16], [12.28, 13.05, 12.71], [2.99, 9.44, 10.39], [5.22, 11.93, 12.59], [5.13, 6.84, 7.2], [12.79, 10.67, 9.76], [12.63, 5.68, 6.99], [4.27, 7.72, 14.03], [1.82, 4.65, 6.85], [9.41, 11.28, 11.36], [14.21, 0.73, 10.11], [14.24, 4.24, 10.58], [7.83, 2.24, 3.22], [3.81, 13.14, 9.57], [3.92, 5.89, 10.98], [1.77, 4.79, 13.85], [7.21, 3.52, 11.58], [9.16, 5.83, 6.99], [0.19, 0.98, 0.31], [4.27, 2.58, 9.28], [10.47, 4.28, 9.95], [1.63, 10.23, 4.35], [2.97, 12.14, 1.32], [4.89, 3.3, 4.88], [2.58, 6.82, 3.63], [6.53, 10.43, 9.44], [6.82, 6.37, 3.81], [0.77, 7.65, 12.12], [11.22, 7.72, 9.89], [5.57, 4.24, 0.73], [13.23, 7.27, 2.76], [6.07, 10.25, 5.65], [13.14, 11.34, 1.73], [8.12, 6.9, 12.26], [7.8, 0.26, 0.01], [10.12, 12.84, 4.76], [6.76, 13.1, 3.2], [10.63, 14.05, 9.38], [10.71, 4.88, 3.61], [7.51, 6.93, 9.95], [12.73, 10.73, 6.02], [0.88, 8.43, 7.49], [3.43, 1.76, 1.92], [0.47, 3.67, 2.87], [3.96, 1.17, 12.52], [5.93, 9.76, 2.09], [8.96, 11.36, 0.95], [7.11, 13.29, 7.04], [9.65, 7.23, 1.16], [11.48, 1.97, 12.39], [11.09, 0.92, 1.84], [1.54, 12.21, 7.5], [7.57, 2.65, 7.87]], "Si": [[12.2, 3.91, 11.49], [11.0, 7.14, 3.0], [3.48, 11.48, 11.13], [9.51, 10.18, 13.42], [2.69, 6.62, 12.81], [11.72, 11.12, 11.65], [0.08, 5.52, 12.5], [7.33, 11.05, 7.36], [8.99, 1.72, 1.25], [10.91, 6.08, 8.45], [12.18, 0.31, 10.96], [5.07, 13.83, 11.32], [5.9, 12.54, 5.23], [1.16, 1.59, 2.3], [6.44, 2.27, 9.77], [10.87, 4.79, 5.87], [0.63, 10.44, 6.44]]}}, "density": {"method": "The volume that VASP's r²SCAN+rVV10 gave after the learned potential's quench.", "known_error": "It was about 4% under the measured density in 32 chalcogenide glasses and films.", "g_per_cm3": 4.27}, "thermal_conductivity": {"method": "Calculated by the harmonic theory of Allen and Feldman, in r²SCAN+rVV10 without spin, by our plane-wave PAW DFT code. That relaxed the cell's atoms again at its volume, to 0.003 eV/Å, and found its force constants by perturbation theory, at 300 eV and Γ. They were interpolated to 4×4×4 wavevectors, with the long-ranged forces of the Born charges. A mode's diffusivity sums its couplings to the others by the heat flux, and we gave that sum's delta function a Gaussian's standard deviation of 0.47 meV, which is four spacings of the lower half of the modes. The modes have Bose–Einstein statistics, and the structure is frozen at every temperature. Anharmonicity, the long free paths of sound waves, any electrons' heat and a film's interfaces are left out.", "known_error": "It usually reads low, and it failed its check on changes. For about 35 chalcogenide glasses and films at room temperature, it gave a median of about 0.75 of the measured value, and 0.6 to 1.15 for eight in ten. Most bulk selenides read about 0.7, as did Ge₂Sb₂Te₅, the best-measured film, while one laboratory's films and two Te-rich glasses mostly read high. It followed the changes among bulk Ge–Ga–Se glasses, but among like tellurides it did worse than assuming none. Other temperatures are unchecked, and many such glasses soften or crystallise below 600 K.", "at_300_k_w_per_m_k": 0.155, "along_x_y_and_z_at_300_k_w_per_m_k": [0.138, 0.179, 0.148], "by_temperature_w_per_m_k": {"100 K": 0.134, "150 K": 0.145, "200 K": 0.15, "250 K": 0.153, "300 K": 0.155, "400 K": 0.157, "500 K": 0.158, "600 K": 0.159}}, "dielectric_response": {"method": "Perturbation theory in r²SCAN+rVV10 by our DFT code, on one shifted k-point, with the ions' part from the harmonic modes at Γ. One soft mode can dominate that part in a cell.", "known_error": "These weren't checked against measurements, and defect levels in a quenched cell's gap can inflate them. In 99 chalcogenide cells the electronic constant was a median 6% above that of a method in VASP, and the static one 9%.", "electronic_dielectric_constant": 5.85, "static_dielectric_constant": 10.1, "mean_born_charges_e": {"In": 2.74, "Se": -1.43, "Si": 2.41}}, "run_times": ["r²SCAN+rVV10 relaxation, perturbation theory with a field and Allen–Feldman sums in our DFT code (98 atoms): 836 s on 16 vCPUs (AMD EPYC)."]}